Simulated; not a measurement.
{"series": "one dangling bond's passivants (at H163, a dangling bond on C, backed by three Si) in a stack of SiO₂ on 4H-SiC(11-20), by the passivant", "what_changes": "the passivant", "about": "These values are gathered from the members' own records, and the series may have further members that aren't given here. A pair of members is compared in the methods that have both. The methods disagree on it if two put it in opposite orders, each by more than any stated margin, and it's otherwise too close to tell if one is within that margin. Signs are counted likewise. A percentage is null where the mean size is within the margin. Agreement between methods doesn't show that they're right.", "quantities": [{"quantity": "the binding energy against the free atoms or radicals, in eV, with the Fermi level at mid-gap in 4H-SiC", "methods_and_checks": ["Plane-wave PAW DFT, with waves that fade out about a cutoff of 510 eV and end at 561, the one k-point (¼, ¼, ¼) and 0.01 eV of Gaussian smearing. The meta-GGA r²SCAN and the screened hybrid HSE06 each relaxed all the atoms, at a fixed lattice. The learned potential PET-MAD proposed the forms. Each defect is in its lowest held charge, and a group such as OH is whole unless a note says otherwise. A layer's band edges are calculated apart, in the same functional on a k-mesh, and lined up by the potential at its inner atoms. They are the bulk material's, and lack a thin layer's confinement, though a monolayer's are those of the lone sheet. A crystal's have r²SCAN's shift from spin–orbit coupling, which nothing else has, and a glass's lie in the tails of its bands. Against 10 measured activation energies of H₂'s reaction with dangling bonds and of the H's loss, with zero-point terms, HSE06 was 0.35 eV off on average (16% of their size). That missed our marks, but beat predicting no change between like cases. The others' mean misses were: HISS 0.36 eV (17%), r²SCAN 0.39 eV (18%). At the Si and Ge of a channel, its barriers counted from H₂ in the gas were on average 0.33 eV too low (21%), and its energies to free an H atom 0.48 eV too high (18%). Some of the measured barriers count from H₂ dissolved in the oxide, which could move that first error by 0.1 eV (6%) either way. Those are all in Si, SiGe, SiC or SiO₂, and no other material's, passivant's or step's energy was checked. r²SCAN's anharmonic X–H stretches were on average 2.6% from 12 measured ones, some of them on free surfaces. That failed our check, as it did no better between like cases than predicting no change. Against 10 measured levels of dangling bonds at Si and SiC under SiO₂, HSE06 was 0.58 eV off on average (28% of the gap). That failed our check, as it did no better between like cases than predicting no change. On Si its +1/0 levels were on average 0.31 eV too low (28%), and its 0/−1 levels 0.13 eV too high (12%). On SiC those of a C adatom over a second-layer C, which may not be the measured centre, were 2.01 eV too high (62%). On the hollow site, which was tried afterwards, its +1/0 level was 0.43 eV too low (13%), and its 0/−1 level 0.92 eV too high (28%). Against 46 measured levels of main-group defects in bulk crystals, placed in the middle of such stacks' channels, HSE06 gave a value for 43, and was 0.13 eV off on average (7% of the gap). That missed our marks, but beat predicting no change between like cases. Against 24 measured levels of transition metals placed likewise, HSE06 was 0.18 eV off on average (13% of the gap). That passed our check. Against 9 measured levels in insulators, which are less surely assigned, HSE06 gave a value for 7, and was 0.54 eV off on average (8% of the insulator's calculated gap), mostly too low. That missed our marks, but beat predicting no change between like cases. Against 36 measured valence offsets at insulators, HSE06 was 0.73 eV off on average (36% of their size), mostly too low. That missed our marks, but beat predicting no change between like cases. HSE06's isotropic hyperfine couplings were a median of 22% from 9 measured ones. That missed our marks, but beat predicting no change between like cases."], "members": [{"member": "F", "note": "The stack was built round an H atom at this site, so a larger passivant may have less room than one that was there as the insulator grew. In HSE06's charge −1 the passivant has left the defect's own atoms, and bonds to Si11. In HSE06's charge −2 the passivant has left the defect's own atoms, and bonds to Si11. Bare: In r²SCAN the search found a lower electronic state for charge +1, whose energy is given without a relaxation of its own. With the passivant: In HSE06's charge −1 and −2 every held start rebonded, so that the defect left the site at which it was made, or spread into the glass. A level to a charge that stayed includes that rearrangement, which needn't be undone when the carrier returns. With the passivant: In HSE06's charge −2 the defect's rebonding has left C30 short of a bond, about 3 Å away and 2.4 Å into the 4H-SiC from interface 2, 4H-SiC(11-20) under SiO₂. A carrier on such an atom counts as staying at the defect, but the place given and the model of the images don't follow it there. ", "HSE06": 3.04, "HISS": 3.01, "r²SCAN": 3.28}, {"member": "H", "note": "Bare: In r²SCAN the search found a lower electronic state for charge +1, whose energy is given without a relaxation of its own.", "HSE06": 4.32, "HISS": 4.33, "r²SCAN": 4.26}], "agreement": {"margin": 0.05, "all methods": {"on_each_member's_sign": {"agree": 2, "disagree": 0}, "on_each_pair's_order": {"agree": 1, "disagree": 0}}, "HISS against HSE06": {"on_each_member's_sign": {"agree": 2, "disagree": 0}, "on_each_pair's_order": {"agree": 1, "disagree": 0}, "mean_difference": -0.01, "mean_absolute_difference_as_percent_of_the_mean_size": 0.5, "mean_absolute_difference_in_changes_between_members_as_percent_of_their_mean_size": 3.1}, "r²SCAN against HSE06": {"on_each_member's_sign": {"agree": 2, "disagree": 0}, "on_each_pair's_order": {"agree": 1, "disagree": 0}, "mean_difference": 0.09, "mean_absolute_difference_as_percent_of_the_mean_size": 4.1, "mean_absolute_difference_in_changes_between_members_as_percent_of_their_mean_size": 23.4}}}, {"quantity": "the energy that passivation takes up, in eV, with atoms exchanged with their elements and the Fermi level at mid-gap in 4H-SiC", "methods_and_checks": ["Plane-wave PAW DFT, with waves that fade out about a cutoff of 510 eV and end at 561, the one k-point (¼, ¼, ¼) and 0.01 eV of Gaussian smearing. The meta-GGA r²SCAN and the screened hybrid HSE06 each relaxed all the atoms, at a fixed lattice. The learned potential PET-MAD proposed the forms. Each defect is in its lowest held charge, and a group such as OH is whole unless a note says otherwise. A layer's band edges are calculated apart, in the same functional on a k-mesh, and lined up by the potential at its inner atoms. They are the bulk material's, and lack a thin layer's confinement, though a monolayer's are those of the lone sheet. A crystal's have r²SCAN's shift from spin–orbit coupling, which nothing else has, and a glass's lie in the tails of its bands. Against 10 measured activation energies of H₂'s reaction with dangling bonds and of the H's loss, with zero-point terms, HSE06 was 0.35 eV off on average (16% of their size). That missed our marks, but beat predicting no change between like cases. The others' mean misses were: HISS 0.36 eV (17%), r²SCAN 0.39 eV (18%). At the Si and Ge of a channel, its barriers counted from H₂ in the gas were on average 0.33 eV too low (21%), and its energies to free an H atom 0.48 eV too high (18%). Some of the measured barriers count from H₂ dissolved in the oxide, which could move that first error by 0.1 eV (6%) either way. Those are all in Si, SiGe, SiC or SiO₂, and no other material's, passivant's or step's energy was checked. r²SCAN's anharmonic X–H stretches were on average 2.6% from 12 measured ones, some of them on free surfaces. That failed our check, as it did no better between like cases than predicting no change. Against 10 measured levels of dangling bonds at Si and SiC under SiO₂, HSE06 was 0.58 eV off on average (28% of the gap). That failed our check, as it did no better between like cases than predicting no change. On Si its +1/0 levels were on average 0.31 eV too low (28%), and its 0/−1 levels 0.13 eV too high (12%). On SiC those of a C adatom over a second-layer C, which may not be the measured centre, were 2.01 eV too high (62%). On the hollow site, which was tried afterwards, its +1/0 level was 0.43 eV too low (13%), and its 0/−1 level 0.92 eV too high (28%). Against 46 measured levels of main-group defects in bulk crystals, placed in the middle of such stacks' channels, HSE06 gave a value for 43, and was 0.13 eV off on average (7% of the gap). That missed our marks, but beat predicting no change between like cases. Against 24 measured levels of transition metals placed likewise, HSE06 was 0.18 eV off on average (13% of the gap). That passed our check. Against 9 measured levels in insulators, which are less surely assigned, HSE06 gave a value for 7, and was 0.54 eV off on average (8% of the insulator's calculated gap), mostly too low. That missed our marks, but beat predicting no change between like cases. Against 36 measured valence offsets at insulators, HSE06 was 0.73 eV off on average (36% of their size), mostly too low. That missed our marks, but beat predicting no change between like cases. HSE06's isotropic hyperfine couplings were a median of 22% from 9 measured ones. That missed our marks, but beat predicting no change between like cases."], "members": [{"member": "F", "note": "The stack was built round an H atom at this site, so a larger passivant may have less room than one that was there as the insulator grew. In HSE06's charge −1 the passivant has left the defect's own atoms, and bonds to Si11. In HSE06's charge −2 the passivant has left the defect's own atoms, and bonds to Si11. Bare: In r²SCAN the search found a lower electronic state for charge +1, whose energy is given without a relaxation of its own. With the passivant: In HSE06's charge −1 and −2 every held start rebonded, so that the defect left the site at which it was made, or spread into the glass. A level to a charge that stayed includes that rearrangement, which needn't be undone when the carrier returns. With the passivant: In HSE06's charge −2 the defect's rebonding has left C30 short of a bond, about 3 Å away and 2.4 Å into the 4H-SiC from interface 2, 4H-SiC(11-20) under SiO₂. A carrier on such an atom counts as staying at the defect, but the place given and the model of the images don't follow it there. ", "HSE06": -2.26, "HISS": -2.36, "r²SCAN": -2.43}, {"member": "H", "note": "Bare: In r²SCAN the search found a lower electronic state for charge +1, whose energy is given without a relaxation of its own.", "HSE06": -2.05, "HISS": -2.07, "r²SCAN": -1.92}], "agreement": {"margin": 0.05, "all methods": {"on_each_member's_sign": {"agree": 2, "disagree": 0}, "on_each_pair's_order": {"agree": 1, "disagree": 0}}, "HISS against HSE06": {"on_each_member's_sign": {"agree": 2, "disagree": 0}, "on_each_pair's_order": {"agree": 1, "disagree": 0}, "mean_difference": -0.06, "mean_absolute_difference_as_percent_of_the_mean_size": 2.8, "mean_absolute_difference_in_changes_between_members_as_percent_of_their_mean_size": 38.1}, "r²SCAN against HSE06": {"on_each_member's_sign": {"agree": 2, "disagree": 0}, "on_each_pair's_order": {"agree": 1, "disagree": 0}, "mean_difference": -0.02, "mean_absolute_difference_as_percent_of_the_mean_size": 7.0, "mean_absolute_difference_in_changes_between_members_as_percent_of_their_mean_size": 142.9}}}]}